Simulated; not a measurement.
{"formula": "CrI2", "space_group": "C2/m", "property": "Bader charges", "method": {"name": "r²SCAN+U+rVV10 (U = 1 eV on Cr), with Bader's analysis of the density", "program": "our DFT code", "known_error": "In our tests on over 100 crystals, our DFT code's and VASP's mean charges of an element differed by 0.01 e in the median, and by about 0.3 e at most, in perchlorates, where our DFT code's match a calculation with all the electrons."}, "notes": ["A Bader charge is not an oxidation state: in a salt it's usually smaller, and in an alloy it also counts how the atoms share the space.", "Our own script averages the atoms' charges, and gives any maximum of the density on a bond between two like atoms of a non-metal or metalloid to those atoms.", "The values leave out spin–orbit coupling.", "The remaining notes are on the crystal's structure and ground state.", "In our tests on five chlorides and bromides, the gap in r²SCAN with a U was up to 1.5 eV too narrow.", "r²SCAN+U+rVV10 can choose the wrong magnetic order, or give one to a crystal that really has none."], "caution": "The crystal's structure or ground state is in some doubt; see the notes after the results.", "values": {"mean_charges_e": {"Cr": 1.11, "I": -0.55}, "mean_basin_volumes_Å3": {"Cr": 14.0, "I": 43.5}}, "structure": {"cell": {"a": 7.546, "b": 3.946, "c": 7.519, "beta": 115.26}, "sites": [["Cr", "2a", 0, 0, 0], ["I", "4i", 0.2662, 0, 0.7567]], "relaxed_in": "r²SCAN+U+rVV10 (U = 1 eV on Cr)", "starting_structure": "a calculated one from the Materials Project"}, "ground_state": {"method": "r²SCAN+U+rVV10", "program": "our DFT code", "energy_above_hull_meV_per_atom": 0, "magnetic_order": "antiferromagnetic"}, "notes_on_the_results": {"notes": ["The remaining notes are on the crystal's structure and ground state.", "The lowest calculated mixture of competing phases rests on the fitted energy of Cr, with which that metal's compounds are usually off by 0.1 eV for each of its atoms, and seldom by over 0.3. Alloys and other metal-rich compounds of Cr are left out in r²SCAN+U+rVV10, and one of them might lower the mixture."]}, "run_times": {"this_property": ["Our DFT code, r²SCAN+U+rVV10 single point with Bader charges (6 atoms, 200 k-points, spin-polarised): 22 s on 16 vCPUs (AMD EPYC)."]}}